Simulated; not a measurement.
{"conductor": "Ru (hcp)", "grain_boundary": "asymmetric 22° boundary (10 -9 -1 7)/(5 -11 6 7)", "guest": "C", "series": ["C at the asymmetric 22° boundary (10 -9 -1 7)/(5 -11 6 7) of Ru (hcp)", "6.75 guests per nm² at the asymmetric 22° boundary (10 -9 -1 7)/(5 -11 6 7) of Ru (hcp)"], "method_of_the_energies": "Plane-wave PAW DFT in our DFT code, at 0 K, without vibrations or spin–orbit coupling. The periodic cell has 286 atoms, and two boundaries about 16 Å apart, which an inversion makes alike. r²SCAN relaxed its atoms (to 0.015 eV/Å, on a coarser mesh, and without the program's test for saddles) and its third vector. The energies are single points on a mesh of 18 k-points in the whole zone, in a single layer along the normal, with a Gaussian smearing of 0.15 eV extrapolated to none, and with the search for lower electronic states on. Those in PBEsol and RPBE are on r²SCAN's structures, scaled evenly to each method's own bulk volume. The plane waves fade out smoothly around 540 eV in r²SCAN, 510 eV in PBEsol and 510 eV in RPBE. The segregation energy is the mean cost of moving a guest to the boundary from the perfect crystal, so a negative one favours the boundary. In the perfect crystal the guest has the lowest of 3 forms that r²SCAN relaxed, in holes that a learned potential proposed or in an atom's place. That cell is fixed, and has 144 sites and 66 k-points. Any of the host's atoms that are gained or lost count at the bulk's energy. The clean boundary has the same cutoffs and k-points.", "method_of_the_resistance": "Landauer transmission at zero bias between two semi-infinite perfect crystals, from plane-wave PAW DFT in our DFT code, in r²SCAN, PBEsol and LAK (the meta-GGA of Lebeda, Aschebrock and Kümmel), all on one structure. The junction's potential comes from a slab of 407 atoms, with about 15 Å or more of each crystal, k-points that span 38 Å or more, a Gaussian smearing of 0.1 eV and no search for lower electronic states. Each crystal's potential comes from a bulk run of its own. The plane waves fade out smoothly around 540 eV in r²SCAN, 510 eV in PBEsol and 570 eV in LAK. The conductance per area, G, is averaged over the electrons' energies at 300 K, with the atoms at rest, and is summed over 50 inequivalent k-points in r²SCAN, on a fixed mesh of 12×8. With G₁ and G₂ the perfect crystals' ballistic conductances, the specific resistance is 1/G − (1/G₁ + 1/G₂)/2, a formula that takes the arriving electrons' directions to be randomised. 1 fΩ m² is 10⁻¹⁵ Ω m². The junction is one boundary of the periodic cell, cut midway to the next on each side, and not relaxed again. The program's second, refined self-consistent run was left out.", "structure_found_by": "The clean boundary is the lowest that r²SCAN relaxed after a search on learned potentials. Each of its repeats was given 8 guests. 2 independent searches, and one more from their best, made 4,536 trials on the learned NEP89 and PET-MAD-XS, many with annealing, that varied the guests' places and the host's atoms. The learned PET-MAD ranked the best, and another learned potential annealed the lowest again. r²SCAN relaxed 11 candidates, and this is the lowest that ended soundly, as the relaxation's mesh ranked them. No larger repeat was tried, and the search kept the boundary to a layer about 10 Å thick. The host could rebuild, so the added resistance includes any change of the host's own form, and the segregation energy any gain that the clean boundary's search had missed.", "tests": "For three lone O and C atoms at such boundaries in Ru and Cu, finer meshes at the boundary changed the segregation energy by at most 0.025 eV (2.5%). A finer sum over k-points, with 15 Å of each crystal in place of 11, changed the added resistance by at most 3% of itself. Thicker grains weren't tested with a guest. Without one, grains about 1.7 times as thick changed the resistance by 7% in MoSi2, by 4% in Cu and by under 2% in seven other conductors. On 15 ordered grain boundaries in 11 conductors, 25 Å of each crystal in the slab changed the resistance by at most 0.5%. As a second code, SIESTA with TBtrans repeated 21 of our smaller general boundaries and faults in PBEsol, on the same structures and by the same formula. Of those, 9 had guests, and all were drawn at random. Our DFT code's whole resistance differed from SIESTA's by a median 0.9%, and by at most 19%.", "lab_check": "We found no usable measurement of what a known amount of an impurity adds to a boundary's resistance. On elemental metals' clean boundaries this method missed its lab check, as in earlier studies, since real polycrystals resisted up to several times as much. These energies haven't been compared with measurements.", "geometry": {"chosen": "At random, from the boundaries with unlike planes on the two sides that fit a small periodic cell, are turned by over 15° and lie over 10° from a symmetric one. It stands for a general boundary, but isn't a draw from a real film's.", "lower grain": {"plane": "(10 -9 -1 7)", "along_x": "[-1 -4 5 -3]"}, "upper grain": {"plane": "(5 -11 6 7)", "along_x": "[-4 -1 5 -3]"}, "disorientation_deg": 22, "that_smallest_equivalent_rotation's_axis_from_the_boundary's_normal_deg": 68, "largest_strain_of_either_grain_in_the_plane_percent": 0.0, "r²SCAN_lattice_constants_A": [2.704, 2.704, 4.262]}, "guests_per_nm2": 6.75, "segregation_energy_eV": {"r²SCAN": -1.34, "PBEsol": -1.37, "RPBE": -1.17}, "resistance": {"r²SCAN": {"specific_resistance_fOhm_m2": 0.755, "conductance_per_fOhm_m2": 0.7225, "perfect_crystal's_ballistic_conductance_per_fOhm_m2": {"lower grain": 1.57, "upper grain": 1.61}, "percent_of_channels_reflected": {"lower grain": 54.0, "upper grain": 55.1}, "percent_that_must_reflect_for_want_of_a_channel_at_the_same_wavevector_of_this_cell": {"lower grain": 2.0, "upper grain": 4.0}, "change_in_the_resistance_on_every_other_k_point_percent": 0.0}, "PBEsol": {"specific_resistance_fOhm_m2": 0.759, "conductance_per_fOhm_m2": 0.7183, "perfect_crystal's_ballistic_conductance_per_fOhm_m2": {"lower grain": 1.56, "upper grain": 1.6}, "percent_of_channels_reflected": {"lower grain": 54.0, "upper grain": 55.1}, "percent_that_must_reflect_for_want_of_a_channel_at_the_same_wavevector_of_this_cell": {"lower grain": 2.0, "upper grain": 5.0}, "change_in_the_resistance_on_every_other_k_point_percent": 0.0}, "LAK": {"specific_resistance_fOhm_m2": 0.757, "conductance_per_fOhm_m2": 0.7219, "perfect_crystal's_ballistic_conductance_per_fOhm_m2": {"lower grain": 1.57, "upper grain": 1.61}, "percent_of_channels_reflected": {"lower grain": 54.1, "upper grain": 55.2}, "percent_that_must_reflect_for_want_of_a_channel_at_the_same_wavevector_of_this_cell": {"lower grain": 2.0, "upper grain": 4.0}, "change_in_the_resistance_on_every_other_k_point_percent": 0.1}}, "its_range_across_methods_as_percent_of_their_mean": 0.6, "resistivity_that_one_such_boundary_across_a_line_every_10_nm_would_add_uOhm_cm": {"r²SCAN": 7.55, "PBEsol": 7.59, "LAK": 7.57}, "the_clean_boundary": {"r²SCAN_energy_J_m2": 2.03, "specific_resistance_fOhm_m2": {"r²SCAN": 0.662, "PBEsol": 0.668, "LAK": 0.664}}, "added_resistance": {"fOhm_m2": {"r²SCAN": 0.093, "PBEsol": 0.092, "LAK": 0.093}, "as_percent_of_the_clean": {"r²SCAN": 14.0, "PBEsol": 13.8, "LAK": 14.0}, "agreement": "Every method has the resistance rise.", "fOhm_m2_on_every_other_k_point": {"r²SCAN": 0.095, "PBEsol": 0.094, "LAK": 0.095}}, "the_boundary": {"about": "In r²SCAN, against the perfect crystal with as many atoms. An atom is disturbed if its dozen or so nearest neighbours lie, as a root mean square, over 0.26 Å from their places on either side. Those counts, the distances and the holes are of the host's atoms alone. A guest's neighbours reach to 1.25 times its shortest bond to another element, allowing for the atoms' sizes.", "guests": [{"height_over_the_boundary's_plane_A": 0.5, "neighbours_A": [["Ru", 2.05], ["Ru", 2.05], ["Ru", 2.09], ["Ru", 2.16], ["Ru", 2.35], ["Ru", 2.38]], "Voronoi_volume_A3": 10.1, "Bader_charge_e": -0.8}, {"height_over_the_boundary's_plane_A": 2.1, "neighbours_A": [["Ru", 1.96], ["Ru", 2.01], ["Ru", 2.05], ["Ru", 2.05], ["Ru", 2.06]], "Voronoi_volume_A3": 9.4, "Bader_charge_e": -0.79}, {"height_over_the_boundary's_plane_A": 0.4, "neighbours_A": [["Ru", 2.01], ["Ru", 2.03], ["Ru", 2.07], ["Ru", 2.12], ["Ru", 2.21]], "Voronoi_volume_A3": 10.3, "Bader_charge_e": -0.79}, {"height_over_the_boundary's_plane_A": -1.1, "neighbours_A": [["Ru", 1.99], ["Ru", 2.01], ["Ru", 2.03], ["Ru", 2.12], ["Ru", 2.12]], "Voronoi_volume_A3": 9.7, "Bader_charge_e": -0.78}, {"height_over_the_boundary's_plane_A": -0.3, "neighbours_A": [["Ru", 1.97], ["Ru", 2.0], ["Ru", 2.06], ["Ru", 2.21], ["Ru", 2.27]], "Voronoi_volume_A3": 9.9, "Bader_charge_e": -0.8}, {"height_over_the_boundary's_plane_A": 0.5, "neighbours_A": [["Ru", 2.06], ["Ru", 2.08], ["Ru", 2.1], ["Ru", 2.1], ["Ru", 2.16], ["Ru", 2.25]], "Voronoi_volume_A3": 9.7, "Bader_charge_e": -0.84}, {"height_over_the_boundary's_plane_A": -0.8, "neighbours_A": [["Ru", 1.96], ["Ru", 2.02], ["Ru", 2.03], ["Ru", 2.06], ["Ru", 2.11]], "Voronoi_volume_A3": 9.8, "Bader_charge_e": -0.8}, {"height_over_the_boundary's_plane_A": -1.0, "neighbours_A": [["Ru", 1.95], ["Ru", 2.02], ["Ru", 2.05], ["Ru", 2.07], ["Ru", 2.09]], "Voronoi_volume_A3": 9.6, "Bader_charge_e": -0.75}], "the_guest_in_the_bulk": {"sort": "an added atom", "neighbours_A": [["Ru", 2.0], ["Ru", 2.0], ["Ru", 2.0], ["Ru", 2.0], ["Ru", 2.0], ["Ru", 2.0]], "Voronoi_volume_A3": 8.0, "Bader_charge_e": -0.9}, "with_the_guests": {"repeat's_area_A2": 118.5, "excess_volume_A3_per_A2": 0.53, "disturbed_atoms_per_nm2": 35.4, "thickness_of_their_layer_A": 5.7, "change_in_pairs_within_3.24_A_per_nm2": {"Ru–Ru": -21.9}, "shortest_distances_A": {"Ru–Ru": {"here": 2.49, "in_the_bulk": 2.64}}, "roomiest_hole's_distance_to_its_atoms_A": {"here": 2.19, "in_the_bulk": 1.89}}, "clean": {"repeat's_area_A2": 118.5, "excess_volume_A3_per_A2": 0.27, "disturbed_atoms_per_nm2": 32.1, "thickness_of_their_layer_A": 5.0, "change_in_pairs_within_3.24_A_per_nm2": {"Ru–Ru": -13.5}, "shortest_distances_A": {"Ru–Ru": {"here": 2.38, "in_the_bulk": 2.64}}, "roomiest_hole's_distance_to_its_atoms_A": {"here": 2.12, "in_the_bulk": 1.89}}}, "structure": {"repeat_in_the_plane_A": [[8.3278, 0.0, 0.0], [3.4715, 14.2352, 0.0]], "lower_crystal": {"fills_the_heights_below_A": 0.0, "vectors_A": [[-8.3278, 0.0, 0.0], [-3.4715, -14.2352, 0.0], [-2.1951, 1.5626, 0.2277]], "atoms_A": [["Ru", 7.104, 7.653, -0.095], ["Ru", 6.452, 6.411, 2.144]]}, "atoms_between_A": [["Ru", 4.69, 6.59, 0.109], ["Ru", 4.909, 9.218, 0.141], ["Ru", 2.502, 8.149, 0.311], ["Ru", 2.717, 10.79, 0.351], ["Ru", 8.65, 9.701, 0.523], ["Ru", 8.854, 12.339, 0.572], ["Ru", 6.45, 11.274, 0.764], ["Ru", 6.656, 13.909, 0.827], ["Ru", 4.235, 12.848, 1.012], ["Ru", 0.983, 1.24, 1.053], ["Ru", 6.908, 0.155, 1.233], ["Ru", 7.129, 2.8, 1.278], ["Ru", 4.72, 1.727, 1.48], ["Ru", 4.901, 4.354, 1.49], ["Ru", 2.491, 3.29, 1.723], ["Ru", 2.729, 5.932, 1.772], ["Ru", 8.852, 7.48, 1.939], ["Ru", 8.654, 4.853, 1.953], ["Ru", 6.445, 6.412, 2.108], ["Ru", 6.686, 9.037, 2.146], ["Ru", 4.466, 10.618, 2.374], ["Ru", 4.266, 7.979, 2.39], ["Ru", 10.378, 9.521, 2.58], ["Ru", 10.618, 12.167, 2.652], ["Ru", 8.246, 11.065, 2.798], ["Ru", 8.422, 13.722, 2.833], ["Ru", 6.023, 12.672, 3.054], ["Ru", 2.738, 1.064, 3.118], ["Ru", 0.365, -0.007, 3.295], ["Ru", 8.886, 2.62, 3.43], ["Ru", 6.646, 4.207, 3.47], ["Ru", 6.467, 1.557, 3.488], ["Ru", 4.257, 3.113, 3.721], ["Ru", 4.503, 5.714, 3.775], ["Ru", 2.078, 4.692, 4.016], ["Ru", 2.256, 7.337, 4.024], ["Ru", 8.156, 6.245, 4.178], ["Ru", 6.216, 10.411, 4.33], ["Ru", 8.433, 8.85, 4.338], ["Ru", 5.984, 7.763, 4.341], ["Ru", 3.794, 9.383, 4.635], ["Ru", 4.08, 11.979, 4.693], ["Ru", 7.774, 12.409, 4.958], ["Ru", 10.031, 10.926, 4.971], ["Ru", 10.164, 13.551, 5.021], ["Ru", 4.494, 0.856, 5.141], ["Ru", 5.596, 14.03, 5.357], ["Ru", 2.284, 2.454, 5.442], ["Ru", 8.387, 4.106, 5.541], ["Ru", 6.062, 3.084, 5.684], ["C", 7.433, 9.65, 5.889], ["C", 3.706, 13.51, 5.953], ["Ru", 3.976, 7.098, 5.959], ["Ru", 3.874, 4.49, 6.028], ["C", 6.262, 1.078, 6.107], ["Ru", 8.273, 1.315, 6.121], ["Ru", 6.299, 5.798, 6.149], ["Ru", 9.757, 6.305, 6.282], ["Ru", 5.557, 9.151, 6.472], ["Ru", 10.311, 8.816, 6.523], ["C", 9.833, 12.054, 6.615], ["Ru", 6.014, 11.76, 6.668], ["Ru", 7.866, 7.939, 7.068], ["Ru", 3.63, 10.829, 7.178], ["Ru", 8.099, 13.389, 7.225], ["Ru", 8.426, 10.695, 7.259], ["C", 1.423, 2.024, 7.327], ["C", 5.833, 7.319, 7.434], ["C", 5.223, 3.73, 7.447], ["Ru", 1.602, 4.079, 7.493], ["Ru", 5.286, 1.587, 7.724], ["Ru", 4.324, 13.399, 7.794], ["Ru", 7.356, 3.275, 8.006], ["Ru", 3.352, 5.852, 8.077], ["Ru", 2.847, 0.897, 8.182], ["Ru", 3.935, 8.394, 8.314], ["Ru", 8.069, 5.735, 8.389], ["Ru", 10.251, 12.536, 8.477], ["Ru", 3.633, 3.369, 8.776], ["Ru", 5.877, 10.179, 8.788], ["Ru", 9.856, 7.533, 8.841], ["Ru", 7.478, 0.833, 8.948], ["Ru", 5.64, 5.017, 9.031], ["C", 7.721, 11.035, 9.054], ["Ru", 6.539, 12.703, 9.188], ["Ru", 10.543, 10.04, 9.296], ["Ru", 6.211, 7.563, 9.43], ["Ru", 1.156, 2.514, 9.462], ["Ru", 5.128, 0.033, 9.74], ["Ru", 4.136, 11.781, 9.844], ["Ru", 1.785, 5.087, 9.914], ["Ru", 8.126, 9.263, 10.029], ["Ru", 5.785, 2.566, 10.122], ["Ru", 1.355, 0.067, 10.319], ["Ru", 3.801, 6.77, 10.378], ["Ru", 7.719, 4.242, 10.566], ["Ru", 8.794, 11.796, 10.574], ["Ru", 4.393, 9.293, 10.753], ["Ru", 3.35, 1.73, 10.801], ["Ru", 8.356, 6.756, 10.917], ["Ru", 10.754, 13.49, 11.056], ["Ru", 4.021, 4.257, 11.201], ["Ru", 6.351, 10.984, 11.286], ["Ru", 10.319, 8.445, 11.428], ["Ru", 7.949, 1.775, 11.445], ["Ru", 5.97, 5.981, 11.66], ["Ru", 7.028, 13.518, 11.708], ["Ru", 10.964, 10.986, 11.842], ["Ru", 1.596, 3.461, 11.945], ["Ru", 6.605, 8.486, 12.087], ["Ru", 5.538, 0.968, 12.194], ["Ru", 2.247, 5.994, 12.365], ["Ru", 4.62, 12.68, 12.384], ["Ru", 8.562, 10.158, 12.594], ["Ru", 6.19, 3.502, 12.601], ["Ru", 1.809, 0.973, 12.822], ["Ru", 4.212, 7.696, 12.846], ["Ru", 9.222, 12.708, 13.052], ["Ru", 8.161, 5.176, 13.06], ["Ru", 4.849, 10.208, 13.261], ["Ru", 3.782, 2.676, 13.308], ["Ru", 8.805, 7.691, 13.46], ["Ru", 7.731, 0.172, 13.534], ["Ru", 4.43, 5.204, 13.715], ["Ru", 6.818, 11.895, 13.759], ["Ru", 2.442, 9.388, 13.953], ["Ru", 8.381, 2.704, 13.953], ["Ru", 6.402, 6.884, 14.184], ["Ru", 4.002, 0.194, 14.191], ["Ru", 3.094, 11.915, 14.388], ["Ru", 2.024, 4.386, 14.437], ["Ru", 7.044, 9.402, 14.605], ["Ru", 5.976, 1.886, 14.683], ["Ru", 2.67, 6.911, 14.846], ["Ru", 5.068, 13.609, 14.898], ["Ru", 6.629, 4.412, 15.085], ["Ru", 9.015, 11.093, 15.106], ["Ru", 2.25, 1.908, 15.316], ["Ru", 4.637, 8.595, 15.341], ["Ru", 9.67, 13.632, 15.534], ["Ru", 8.591, 6.097, 15.573], ["Ru", 5.291, 11.122, 15.757], ["Ru", 4.219, 3.597, 15.811]], "upper_crystal": {"fills_the_heights_above_A": 15.896, "vectors_A": [[-8.3278, 0.0, 0.0], [-3.4715, -14.2352, 0.0], [-4.3766, -2.5046, 0.2277]], "atoms_A": [["Ru", 10.774, 9.394, 13.979], ["Ru", 9.244, 8.623, 15.99]]}}, "run_times": ["search for the boundary's low forms, on the learned potentials NEP89, PET-MAD-XS and PET-MAD, 3 runs: 4,327 to 4,445 s each on 32 vCPUs (AMD EPYC, Intel Xeon).", "anneals by molecular dynamics, and relaxations with a learned potential, and not DFT (286 atoms): 371 s on one shared H100.", "r²SCAN relaxation of a form of the boundary, in our DFT code, 11 runs (286 atoms): 237 to 1,521 s each on 32 vCPUs (AMD EPYC, AMD EPYC 9755, Intel Xeon).", "r²SCAN single points of the grains' perfect crystals, in our DFT code, 2 runs (2 atoms): 7 to 12 s each on one H200.", "r²SCAN relaxation of the clean boundary, in our DFT code (270 atoms): 11 s on one H200.", "relaxations of the guest in the perfect crystal's holes, on the learned potential PET-MAD (145 atoms): 63 s on 16 vCPUs (Intel Xeon).", "r²SCAN relaxation of the guest in the perfect crystal, in our DFT code, 3 runs (144 to 145 atoms): 190 to 307 s each on 16 vCPUs (AMD EPYC).", "r²SCAN single point of the perfect supercell, in our DFT code (144 atoms): 56 s on 16 vCPUs (AMD EPYC).", "r²SCAN single point of the guest in the perfect crystal, in our DFT code (145 atoms): 96 s on one H200.", "r²SCAN single point of the perfect supercell, in our DFT code (144 atoms): 72 s on one H200.", "PBEsol relaxation of the bulk, in our DFT code (2 atoms): 8 s on 16 vCPUs (AMD EPYC).", "PBEsol single point of the guest in the perfect crystal, in our DFT code (145 atoms): 54 s on one H200.", "PBEsol single point of the perfect supercell, in our DFT code (144 atoms): 40 s on one H200.", "RPBE relaxation of the bulk, in our DFT code (2 atoms): 9 s on 16 vCPUs (AMD EPYC).", "RPBE single point of the guest in the perfect crystal, in our DFT code (145 atoms): 67 s on one H200.", "RPBE single point of the perfect supercell, in our DFT code (144 atoms): 44 s on one H200.", "r²SCAN single point of the bicrystal with its guests, in our DFT code (286 atoms): 175 s on one H100.", "PBEsol single point of the bicrystal with its guests, in our DFT code (286 atoms): 94 s on one H100.", "PBEsol single points of the grains' perfect crystals, in our DFT code (2 atoms): 11 s on one H200.", "RPBE single point of the bicrystal with its guests, in our DFT code (286 atoms): 97 s on one H100.", "RPBE single points of the grains' perfect crystals, in our DFT code (2 atoms): 26 s on one H200.", "r²SCAN single point of the bicrystal, in our DFT code (270 atoms): 165 s on one H200.", "PBEsol single point of the bicrystal, in our DFT code (270 atoms): 92 s on one H200.", "RPBE single point of the bicrystal, in our DFT code (270 atoms): 92 s on one H200.", "r²SCAN transmission in our DFT code (407 atoms): 797 s on one H100.", "PBEsol transmission in our DFT code (407 atoms): 503 s on one H100.", "LAK transmission in our DFT code (407 atoms): 1,308 s on one H100.", "r²SCAN transmission in our DFT code (399 atoms): 454 s on one H200.", "PBEsol transmission in our DFT code (399 atoms): 405 s on one H200.", "LAK transmission in our DFT code (399 atoms): 567 s on one H200.", "r²SCAN relaxation of the boundary with its guests taken out again, in our DFT code (270 atoms): 38 s on one H100."]}